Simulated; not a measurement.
{"formula": "CoPd2Te4", "space_group": "C2/m", "property": "Bader charges", "method": {"name": "r²SCAN, with Bader's analysis of the density", "program": "our DFT code", "known_error": "In our tests on over 100 crystals, our DFT code's and VASP's mean charges of an element differed by 0.01 e in the median, and by about 0.3 e at most, in perchlorates, where our DFT code's match a calculation with all the electrons."}, "notes": ["Sites are numbered by element in the order of the structure's list, and are given only where an element's atoms differ by 0.05 e or more.", "A Bader charge is not an oxidation state: in a salt it's usually smaller, and in an alloy it also counts how the atoms share the space.", "Our own script averages the atoms' charges, and gives any maximum of the density on a bond between two like atoms of a non-metal or metalloid to those atoms.", "Electrons between the atoms, as in an electride, count as an atom's unless the density has a maximum there.", "The values leave out spin–orbit coupling.", "The remaining notes are on the crystal's structure and ground state.", "r²SCAN can give a metal moments that are too large, or that the real one lacks, and can choose the wrong order."], "values": {"mean_charges_e": {"Co": 0.34, "Pd": -0.15, "Te": -0.01}, "charges_of_unlike_sites_e": {"Te1": 0.05, "Te2": -0.07}, "mean_basin_volumes_Å3": {"Co": 12.3, "Pd": 18.2, "Te": 27.1}}, "structure": {"cell": {"a": 12.913, "b": 4.116, "c": 6.971, "beta": 121.99}, "sites": [["Co", "2a", 0, 0, 0], ["Pd", "4i", 0.2584, 0, 0.2741], ["Te", "4i", 0.1124, 0, 0.4463], ["Te", "4i", 0.3756, 0, 0.0346]], "relaxed_in": "r²SCAN", "starting_structure": "a calculated one from the Alexandria database"}, "ground_state": {"method": "r²SCAN", "program": "our DFT code", "energy_above_hull_meV_per_atom": 59, "magnetic_order": "antiferromagnetic"}, "run_times": {"this_property": ["Our DFT code, r²SCAN single point with Bader charges (14 atoms, 288 k-points, spin-polarised): 91 s on 16 vCPUs (Intel Xeon)."]}}